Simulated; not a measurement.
{"formula": "Cs3K2AgBi2", "space_group": "R-3m", "property": "effective masses", "method": {"name": "r²SCAN+rVV10 without spin–orbit coupling or phonons, as the bare bands' conductivity masses, averaged over each edge's carriers at 300 K", "program": "The DFT code and BoltzTraP2 26.3.1", "known_error": "Without spin–orbit coupling, masses in compounds of Tl, Pb, Bi, Po or At can be far off, and in our tests on two lead chalcogenides were about four times the measured ones or more."}, "notes": ["A carrier's mass is the harmonic mean over directions.", "The distance to the next band is the least at one k-point, among the states within 0.1 eV of the edge.", "Spin–orbit coupling on its heavy atoms can change the masses markedly.", "Spin–orbit coupling splits a degenerate valence top, and can make the holes' density-of-states mass lighter.", "Coordinates of k are in the reciprocal axes of the conventional cell.", "The remaining notes are on the crystal's structure and ground state.", "With spin–orbit coupling a gap in r²SCAN+rVV10 is usually too narrow, so it needn't be nearer the real one than the gap without."], "caution": "The crystal's structure or ground state is in some doubt; see the notes after the results.", "values": {"electron_mass_mₑ": 0.18, "electron_masses_by_direction_mₑ": {"in the ab plane": 0.2, "along c": 0.15}, "electron_density_of_states_mass_mₑ": 0.17, "effective_density_of_conduction_states_at_300_K_per_cm3": 1.8e+18, "conduction_bottom_at": "Γ", "distance_to_the_next_conduction_band_eV": 1.0, "hole_mass_mₑ": 1.5, "hole_masses_by_direction_mₑ": {"in the ab plane": 2.1, "along c": 0.97}, "hole_density_of_states_mass_mₑ": 4.3, "effective_density_of_valence_states_at_300_K_per_cm3": 2.3e+20, "valence_top_at": "zone-boundary point k = (0, 0, 1.5)", "distance_to_the_next_valence_band_eV": 0.0}, "structure": {"cell": {"a": 6.274, "c": 29.746}, "sites": [["Cs", "3a", 0, 0, 0], ["Cs", "6c", 0, 0, 0.1378], ["K", "6c", 0, 0, 0.2846], ["Ag", "3b", 0, 0, 0.5], ["Bi", "6c", 0, 0, 0.4074]], "relaxed_in": "r²SCAN+rVV10", "starting_structure": "a guess, made by putting other elements into another crystal's structure, and relaxing or resizing it with learned potentials"}, "ground_state": {"method": "r²SCAN+rVV10", "program": "dft", "energy_above_hull_meV_per_atom": 0, "magnetic_order": "none"}, "notes_on_the_results": {"notes": ["Two bands meet at the valence top, to within 5 meV.", "The remaining notes are on the crystal's structure and ground state.", "At its size, the gap in r²SCAN+rVV10 is typically 20 to 40% too narrow, by our tests, and can be under half the real one."]}, "run_times": {"this_property": ["r²SCAN+rVV10 single point with band energies (8 atoms, 32 k-points, bands at 28 k-points): 7 s on 4 vCPUs (AMD EPYC).", "r²SCAN+rVV10 single point with band energies, 5 runs (8 atoms, 32 k-points): from 8 s (bands at 254 k-points) to 19 s (bands at 320 k-points) on 16 vCPUs, summing to 66 s.", "BoltzTraP2, band interpolation and Boltzmann transport (8 atoms, 6 bands, 476 irreducible k-points): 17 s on 4 vCPUs (AMD EPYC).", "Together these used 19 vCPU-minutes."]}}